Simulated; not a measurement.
{"formula": "CdCl2", "space_group": "R-3m", "property": "relaxed structure and ground state", "method": {"name": "optB88-vdW", "program": "VASP 6.6.1", "in_general": "The crystal is relaxed with density functional theory in VASP, a plane-wave PAW code, using optB88-vdW, a nonlocal van der Waals functional, with spin. DFT starts from a learned potential's guess (PET-MAD or PET-OMat) where that lies near the starting structure, and from the starting structure too where the guess goes far. A few collinear magnetic orders are tried wherever a moment survives, and the relaxation keeps the starting symmetry unless such an order lowers it. All this is at 0 K, for perfectly ordered crystals, without zero-point energy, spin–orbit coupling or a Hubbard U. VASP gives the energies, forces and stresses, and our own optimiser moves the atoms and the cell, with the stress corrected for the finite cutoff."}, "values": {"volume_Å3_per_atom": 25.13, "density_g_per_cm3": 4.04, "formation_energy_eV_per_atom": -1.307, "band_gap_eV": 3.28, "least_direct_gap_eV": 3.46, "magnetic_order": "none"}, "structure": {"cell": {"a": 3.867, "c": 17.469}, "sites": [["Cd", "3a", 0, 0, 0], ["Cl", "6c", 0, 0, 0.2504]], "relaxed_in": "optB88-vdW", "starting_structure": "a measured one from the Crystallography Open Database", "before_relaxation": {"space_group": "R-3m", "cell": {"a": 3.853, "c": 17.458}, "sites": [["Cd", "3a", 0, 0, 0], ["Cl", "6c", 0, 0, 0.25]]}}, "measured": ["Measured at an unlisted temperature: a = 3.853 Å and c = 17.458 Å (Zeitschrift für Kristallographie 74, 546, 1930; COD 1011332). Cells that old were often given in kX units, and so may be 0.2% too short. The relaxed volume is 0.8% larger. In the measured cell, the relaxed fractional coordinates put every atom within 0.01 Å of its measured place."], "notes_on_the_results": {"notes": ["Relaxed CdCl₂: space group R-3m, 3 atoms in the primitive cell, 25.13 Å³ per atom, 4.04 g/cm³", "Neighbours: Cd has 6 Cl at 2.66 Å [CdCl₆ octahedron, angles 87 to 93°]. Cl has 3 Cd at 2.66 Å. The shortest Cd–Cd distance is 3.87 Å.", "The strongest bonds, judged by their lengths, form layers, and the shortest contact between those is Cl–Cl at 3.68 Å.", "Formation energy: −1.307 eV per atom, from hcp Cd (space group P6_3/mmc) and Cl₂ molecules.", "Magnetism: no moments survive from a start with parallel spins.", "Band gap (optB88-vdW): 3.28 eV, indirect, from the zone-boundary point k = (0, 0.5, 1) to Γ. The least direct gap is 3.46 eV, at Γ. Here k is in the reciprocal axes of the conventional cell."]}, "run_times": {"this_calculation": ["VASP, optB88-vdW single point (3 atoms, 64 k-points, spin-polarised, light settings): 13 s on 16 vCPUs (Intel Xeon).", "The learned potential PET-OMat, finite-difference Hessian to precondition DFT's relaxation, 2 runs (3 atoms): 8 s each on 4 vCPUs (Intel Xeon).", "VASP, optB88-vdW relaxation, 2 runs (3 atoms): 50 s (256 k-points, 3 steps) and 72 s (64 k-points, 5 steps) on 16 vCPUs (AMD EPYC).", "VASP, optB88-vdW single point with band energies (3 atoms, 108 k-points, bands at 115 k-points): 27 s on 16 vCPUs (AMD EPYC).", "Together these used 44 vCPU-minutes."]}}